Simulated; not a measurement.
{"formula": "Cs2Hg2SnCl4", "space_group": "I4/mmm", "property": "orbital make-up of the electronic states", "method": {"name": "r²SCAN+rVV10, with Löwdin's projections of the states", "program": "our DFT code", "known_error": "In our tests on 61 crystals, our DFT code and VASP agreed within 0.05 eV on a centre and 1 point on a share nine times in ten, but another choice of orbitals often changes a share by 10 to 60% of itself, and typically moves a centre by 0.1 eV, or by 0.3 for an early metal's d and 0.7 for a metal's p."}, "notes": ["Our DFT code projects the states on free atoms' orbitals, made orthogonal by Löwdin's method, and our own script averages over energy, so counts and shares are approximate.", "A shell's centre is the mean energy of the middle 80% of its filled states, over all its element's atoms, and its marks are the means around their 10% and 90% points. Its count includes its share of the bonds, so a formally empty shell has one too.", "Energies are from the Fermi level, and states are counted down to −17 eV. A shell may have gaps between its marks, so its centre is a mean and needn't be a level. Weight in a distant band can pull a mark far out, and the centre too.", "Densities of states are of both spins, and are converged to about 5%, except beside narrow peaks and in dips. Those at the Fermi level are averaged over about 0.1 eV, so beside a steep edge they take in its tail.", "The empty d shell of Cs isn't projected on, though those of Ca, Sr and Ba are. So the other atoms' figures take in part of that weight, and can read up to about a fifth higher than they would beside one of those three.", "The rest of the states lies in shells that aren't named, such as most elements' outer s, or in no orbital, as between the atoms. Most metals' empty p shells aren't projected on, so their neighbours' counts and shares take in part of that weight.", "These states are calculated without spin–orbit coupling, which would split Cs 5p, Hg 5d and Sn 5p."], "values": {"filled_shells": {"Cs 5p": {"electrons_per_atom": 6.0, "centre_eV": -8.89, "lower_mark_eV": -9.1, "upper_mark_eV": -8.6}, "Hg 5d": {"electrons_per_atom": 10.0, "centre_eV": -6.9, "lower_mark_eV": -7.7, "upper_mark_eV": -6.5}, "Sn 5s": {"electrons_per_atom": 1.8, "centre_eV": -6.33, "lower_mark_eV": -9.5, "upper_mark_eV": -0.9}, "Sn 5p": {"electrons_per_atom": 1.9, "centre_eV": null, "lower_mark_eV": null, "upper_mark_eV": -1.5}, "Cl 3p": {"electrons_per_atom": 5.7, "centre_eV": -3.67, "lower_mark_eV": -5.2, "upper_mark_eV": -2.8}}, "states_at_the_fermi_level_per_eV_per_atom": 0.054, "mean_states_per_eV_per_atom_in_ranges_from_the_fermi_level": {"−1.5 to 0 eV": 0.11, "−0.3 to 0 eV": 0.074, "0 to 0.3 eV": 0.047, "0 to 1.5 eV": 0.065}, "shares_at_the_fermi_level_percent": {"Sn 5p": 28, "Cl 3p": 16, "Sn 5s": 15, "Hg 5d": 2, "the rest": 39}, "states_at_the_fermi_level_per_eV_per_atom_of_its_element": {"Hg 5d": 0.004, "Sn 5s": 0.072, "Sn 5p": 0.13, "Cl 3p": 0.019}}, "structure": {"cell": {"a": 8.193, "c": 8.452}, "sites": [["Cs", "4d", 0, 0.5, 0.25], ["Hg", "4e", 0, 0, 0.3369], ["Sn", "2a", 0, 0, 0], ["Cl", "8h", 0.2374, 0.2374, 0]], "relaxed_in": "r²SCAN+rVV10", "starting_structure": "a calculated one from the Alexandria database"}, "ground_state": {"method": "r²SCAN+rVV10", "program": "our DFT code", "energy_above_hull_meV_per_atom": 51, "magnetic_order": "none"}, "notes_on_the_results": {"notes": ["Part of Sn 5p lies far down, among the s bands, which pull its lower mark down to −12.9 eV, and can pull its centre too, which comes out at −4.74 eV, so neither is given as a value.", "Within 1.5 eV of the Fermi level the density of states, per eV and atom and averaged over about 0.1 eV, is highest (0.13) at −1.30 eV. Within 1.5 eV of the Fermi level it is lowest (0.031) at +0.05 eV."]}, "run_times": {"this_property": ["Our DFT code, r²SCAN+rVV10 single point with density of states (9 atoms, 5×5×5 k-mesh, 12×12×12 k-mesh for the density of states): 35 s on 16 vCPUs (Intel Xeon)."]}}